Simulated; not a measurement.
{"formula": "Sc2Ag3Zn4", "space_group": "P-3m1", "property": "plasma frequency and Fermi velocity", "method": {"name": "r²SCAN", "program": "The DFT code and BoltzTraP2 26.3.1", "known_error": "In our tests on 28 metals, its plasma frequencies missed the measured ones by 13% in the median and were mostly too high, most of all in the magnets Fe and FeSn, at 1.7 and 2.6 times the measured."}, "notes": ["BoltzTraP2 interpolated the bands from 429 irreducible k-points. The sums over the Fermi surface are at 300 K, without spin–orbit coupling. The plasma frequency is Drude's, unscreened. All electrons are taken to have one mean free path λ, which isn't calculated. Correlations that make electrons heavier are left out."], "structure": {"cell": {"a": 4.536, "c": 8.405}, "sites": [["Sc", "2d", "1/3", "2/3", 0.2265], ["Ag", "1a", 0, 0, 0], ["Ag", "2d", "1/3", "2/3", 0.5787], ["Zn", "2c", 0, 0, 0.3499], ["Zn", "2d", "1/3", "2/3", 0.8994]], "relaxed_in": "r²SCAN", "starting_structure": "a calculated one from the Alexandria database"}, "values": {"plasma_frequency_eV": 4.05, "rms_fermi_velocity_1e5_m_per_s": 5.74, "resistivity_times_mean_free_path_1e-16_ohm_m2": 18.3, "lowest_plasma_frequency_eV": 3.68, "highest_plasma_frequency_eV": 4.22, "resistivity_times_mean_free_path_along_best_axis_1e-16_ohm_m2": 16.6, "resistivity_times_mean_free_path_along_worst_axis_1e-16_ohm_m2": 23.0}, "ground_state": {"method": "r²SCAN", "program": "dft", "energy_above_hull_meV_per_atom": 59, "magnetic_order": "none"}, "notes_on_the_results": {"notes": ["The plasma frequency is 4.22 eV in the ab plane and 3.68 along c, with a root mean square of 4.05. On their own k-mesh, these sums have 0.32 states per eV and atom at the Fermi level.", "The resistivity times λ is 16.6 × 10⁻¹⁶ Ω m² in the ab plane and 23.0 along c, with a harmonic mean of 18.3."]}, "run_times": {"this_property": ["r²SCAN single point with band energies (9 atoms, 375 k-points, bands at 69 k-points): 16 s on 4 vCPUs (AMD EPYC).", "r²SCAN single point with band energies, 4 runs (9 atoms, 375 k-points): from 10 s (bands at 192 k-points) to 15 s (bands at 320 k-points) on 16 vCPUs (AMD EPYC), summing to 52 s.", "BoltzTraP2, band interpolation and Boltzmann transport, 3 runs (9 atoms, 6 bands): from 5 s (69 irreducible k-points) to 8 s (429 irreducible k-points) on 4 vCPUs (AMD EPYC), summing to 20 s.", "Together these used 16 vCPU-minutes."]}}